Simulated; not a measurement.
{"formula": "NpAm2O6", "space_group": "P-3m1", "property": "magnetic ground state among collinear orders", "method": {"name": "r²SCAN", "program": "dft", "known_error": "On compounds of Ce, Yb and the actinides in our tests, it told rightly whether a magnet has a net moment or is an antiferromagnet in 29 of 41, and gave moments to 30 of 43 that have no magnetic order."}, "notes": ["The moments are spins alone, and a site's is that within a sphere whose radius is about 0.4 of its atom's shortest bond.", "A label such as O1 counts that element's sites, in the structure's order.", "The values with spin–orbit coupling rest on a further run, with no atom moved and the spins started along c. All the others leave it out. A small change in an actinide's spin doesn't show that the coupling matters little.", "The polarisation is averaged over about 0.1 eV.", "Nearly all the compounds of Am from which the hull is built are copies of like elements' compounds, so a missing competing phase is likelier than usual.", "A partly filled 5f shell has several states in r²SCAN, and a calculation can end in one that is up to 0.1 eV per atom above the lowest, with another gap and another ranking of the magnetic orders. In our tests against measurement, r²SCAN bound trivalent americium too weakly, by about 0.8 eV for each Am atom, and tetravalent by 0.4. So it can make americium divalent where it really isn't.", "The moments on neptunium and americium are the spins alone, without the orbital moment, which opposes the spin and is usually as large or larger. The real moments on neptunium and americium, and their order, may be quite different, or they may vanish.", "r²SCAN can give a metal moments that are too large, or that the real one lacks, and can choose the wrong order."], "caution": "Some of these results are doubtful; see the notes after them.", "values": {"magnetic_order": "ferromagnetic", "kind_of_order_is_decided_in_this_method": true, "net_moment_μB_per_formula_unit": 13.0, "magnetisation_T": 1.29, "site_moments_μB": {"Np": 2.21, "Am": 5.02, "O1": -0.12, "O2": -0.07, "O3": -0.15}, "spin_polarisation_at_fermi_level_percent": 100, "whole_band_gap_of_the_insulating_spin_eV": 3.51, "with_spin_orbit": {"sizes_of_spin_moments_μB": {"Np": 2.1, "Am": 4.8}, "net_spin_moment_μB_per_formula_unit": 12.55}, "without_it_on_the_same_k_points": {"sizes_of_spin_moments_μB": {"Np": 2.21, "Am": 5.02}, "net_spin_moment_μB_per_formula_unit": 13.0}, "list_of_orders": [{"order": "parallel spins", "energy_meV_per_magnetic_atom": 0}, {"order": "spins opposed in 1/6 of the Am–Np pairs at 3.80 Å and 1/6 of the Am–Am pairs at 3.80 Å", "energy_meV_per_magnetic_atom": 29}, {"order": "spins opposed in none of the Am–Np pairs at 3.80 Å and all of the Am–Am pairs at 3.80 Å", "energy_meV_per_magnetic_atom": 31}, {"order": "Am opposed to Np (spins opposed in all of the Am–Np pairs at 3.80 Å and none of the Am–Am pairs at 3.80 Å)", "energy_meV_per_magnetic_atom": 75}]}, "structure": {"cell": {"a": 3.83, "c": 9.257}, "sites": [["Np", "1a", 0, 0, 0], ["Am", "2d", "1/3", "2/3", 0.3333], ["O", "2c", 0, 0, 0.2391], ["O", "2d", "1/3", "2/3", 0.0736], ["O", "2d", "1/3", "2/3", 0.5851]], "relaxed_in": "r²SCAN", "starting_structure": "a guess, made by putting other elements into another crystal's structure, with its cell estimated from like compounds, by learned potentials and a fit to DFT's volumes"}, "ground_state": {"method": "r²SCAN", "program": "dft", "energy_above_hull_meV_per_atom": 10}, "notes_on_the_results": {"notes": ["By their coarse meshes of k-points, the list's energies can be several meV off.", "The search of magnetic orders also led to another form, with space group P-3m1 and 13.10 Å³ per atom, which is 4 meV per atom lower. That form is ferromagnetic, with moments of up to 5.07 μB within atomic spheres.", "The crystal lies 10 meV per atom above another structure of this formula, one built by analogy in space group Immm.", "This is the lowest state, but for one that is told of below, found from 14 collinear starts. The list's distances and energies, per Np or Am atom, are from rougher runs with fewer k-points, on the structure relaxed from parallel spins. With the two compared states relaxed and with the full k-points, the best other state lies 9.6 meV per Np or Am atom higher. The best other state turns over less often than the simplest orders do, as with two layers up and two down, or unevenly, as with one spin in four. Against parallel spins, the lowest of the simplest lies at +28 meV per Np or Am atom with the full k-points. The list leaves out further states, from +55 up.", "The best other state, which lay at +29 meV per Np or Am atom in the rougher runs, has relaxed into a structure that differs from the ground state's by a strain of up to 1.7% and shifts of up to 0.08 Å. A start with parallel spins that is relaxed from there ends in another form, 4 meV per atom below the one whose results are given here. So the difference between the orders holds a change of structure, and isn't only a coupling of the spins.", "It is a half-metal, with its gap in the minority spin. r²SCAN puts the filled 5f levels of neptunium and americium too high and the empty ones too low, which can close a gap, and then makes its magnetic order and spin polarisation unreliable. Such salts are usually insulators, so the real crystal may well have a gap."]}}